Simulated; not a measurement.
{"formula": "TlCuThSe3", "space_group": "Cmcm", "property": "point defect", "of": {"defect": "Cu vacancy"}, "method": {"name": "HSE06 supercell at one k-point, with the atoms held where r²SCAN+rVV10 left them after a search in PBEsol, and corrected for its size", "program": "VASP 6.6.1, with our DFT code for the band gap and the permittivities, and pydefect 0.10.1 for the correction"}, "notes": ["Charges from +1 to −1 were calculated, in a supercell of 48 atoms whose images lie 9.5 Å apart. There, at one mean-value k-point, away from Γ, VASP relaxed seven defect structures with PBEsol, and then, with r²SCAN+rVV10, the best at each charge that the defect held. A relaxation stops, often at its first step in the second functional, once it is predicted to gain under 4 meV more in the first or 8 meV in the second, and that gain is counted. One that runs out of steps may have up to 50 meV left. The size correction (after Kumagai and Oba) uses a static permittivity of 15 to 21 by axis.", "The remaining notes are on the crystal's structure and ground state.", "r²SCAN+rVV10 puts Cu's and Ag's filled d levels too high, so such a compound's gap is typically 0.6 to 1.1 eV too narrow, and can close."], "caution": "Some of these results are doubtful; see the notes after them.", "values": {"host_band_gap_eV": 2.26, "stable_charges": [1, -1], "further_charges_may_be_stable": true, "transition_levels": [{"charges": "+1/-1", "above_valence_band_eV": 0.05, "below_conduction_band_eV": 2.21}]}, "structure": {"cell": {"a": 4.173, "b": 14.232, "c": 10.887}, "sites": [["Tl", "4c", 0, 0.2518, 0.25], ["Cu", "4c", 0, 0.5343, 0.25], ["Th", "4a", 0, 0, 0], ["Se", "4c", 0, 0.9328, 0.25], ["Se", "8f", 0, 0.367, 0.5664]], "relaxed_in": "r²SCAN+rVV10", "starting_structure": "a measured one from the Crystallography Open Database"}, "ground_state": {"method": "r²SCAN+rVV10", "program": "our DFT code", "energy_above_hull_meV_per_atom": 0, "magnetic_order": "none"}, "notes_on_the_results": {"notes": ["VASP then ran HSE06 on three of the defect's structures and on the perfect cell, with the atoms held. Those are the states that were stable in r²SCAN or might become so, and the hybrid hasn't tested any other charge. The valence-band top is the perfect cell's highest level, moved by r²SCAN's step from its k-point to the true top, and the gap of 2.3 eV is HSE06's by our DFT code. These values leave out spin–orbit coupling, which narrows the ground state's gap by 0.02 eV.", "As the Fermi level rises through the gap, the defect's charge goes from +1 to −1. (+1/−1) lies 0.05 eV above the valence-band top and 2.21 eV below the conduction-band bottom. It takes more than one electron at once, but there the charge 0 lies 0.02 eV higher by a hydrogen-like estimate, so near that a negative U isn't shown.", "Counting from the valence-band top, the study from r²SCAN+rVV10's energies, in the same gap, has (0/−1) shallow, about 0.028 eV from the valence-band top by a hydrogen-like model.", "At a charge of −1, its 4 nearest Se (at first 2.44 to 2.54 Å away) move about 0.15 Å outwards. At a charge of +1, its 4 nearest Se (at first 2.44 to 2.54 Å away) move by up to 0.3 Å outwards and 0.8 Å inwards, and two Se have formed a bond of 2.39 Å.", "In HSE06 some of the charge is in a band at a charge of 0, so that state is left out.", "Much of the conduction-band bottom lies on Th, whose 5f levels r²SCAN+rVV10 misplaces, so the defect's levels are less sure than usual.", "These further numbers aren't settled. A state at a charge of 0 isn't counted, since some of the charge is in a band. If it is counted, then by HSE06's own states, at +1, 0 and −1, (0/−1) lies 0.14 eV above the valence-band top. The energy of so spread a hole depends on the cell. At its one k-point, the perfect crystal's highest filled level lies 0.03 eV below the valence-band top, and the hole gains up to 0.10 eV by exchange with itself.", "A charge of 0 came out stable in r²SCAN, and here its energy is only an estimate, so the level that skips it may be false.", "The level (+1/−1) lies so near the valence-band top that the charge +1 may not be stable."], "on_the_method": {"known_error": "This sort of defect wasn't checked systematically, but donors' levels deeper than 0.1 eV were 0.3 eV from measured ones on average, and anion vacancies' 0.5 eV."}}, "run_times": {"this_property": ["Our DFT code, r²SCAN single point, 2 runs (12 atoms): 15 s (48 k-points) and 26 s (144 k-points) on 4 vCPUs (AMD EPYC).", "Our DFT code, r²SCAN single point with band energies (12 atoms, 48 k-points, bands at 52 k-points): 11 s on 16 vCPUs (AMD EPYC).", "Our DFT code, r²SCAN single point with band energies (12 atoms, 48 k-points, bands at 16 k-points): 23 s on 4 vCPUs (AMD EPYC).", "Our DFT code, HSE06 single point with band energies (12 atoms, 48 k-points, bands at 2 k-points): 3.6 min on 16 vCPUs (Intel Xeon).", "Our DFT code, r²SCAN single point with band energies (12 atoms, 81 k-points, bands at 4 k-points): 17 s on 4 vCPUs (Intel Xeon).", "Our DFT code, r²SCAN DFPT Γ-point phonons, permittivity and Born charges with their ground state (12 atoms, 81 k-points, further k-points of its own for the field's response): 50 s on 16 vCPUs (AMD EPYC).", "pydefect, finite-size charge corrections, 9 runs: 1 to 4 s each on 4 vCPUs, summing to 23 s.", "Its runs, timed or not, include those on the perfect crystal, and the semilocal search for the defect's structures."]}}